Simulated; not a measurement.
{"formula": "MnFeAl2", "space_group": "I4/mmm", "property": "magnetic moments under pressure", "method": {"name": "r²SCAN, from cells of slightly less and more volume with the shape and atoms relaxed, at 0 K", "program": "dft", "known_error": "In our tests of r²SCAN on three strongly magnetic metals, the net moment's fall with pressure was within 12% of the measured one in two of them, but three times too small in YFe₂, and in 29 crystals whose d ln m/d ln V was 1 or more, another meta-GGA found no magnetic order in half, and typically differed by a factor of two in the rest."}, "notes": ["The remaining notes are on the crystal's structure and ground state.", "r²SCAN can give a metal moments that are too large, or that the real one lacks, and can choose the wrong order."], "structure": {"cell": {"a": 3.809, "c": 7.372}, "sites": [["Mn", "2a", 0, 0, 0], ["Fe", "2b", 0, 0, 0.5], ["Al", "4d", 0, 0.5, 0.25]], "relaxed_in": "r²SCAN", "starting_structure": "a calculated one from the Alexandria database"}, "values": {"log_moment_slope_with_log_volume": 0.92, "hydrostatic_bulk_modulus_GPa": 119}, "ground_state": {"method": "r²SCAN", "program": "dft", "energy_above_hull_meV_per_atom": 0, "magnetic_order": "antiferromagnetic"}, "notes_on_the_results": {"notes": ["With 2% less and more volume (steps of 0.02 in ln V), and the shape and atoms relaxed, in the same magnetic order, the pressure changes by +2.47 and −2.27 GPa, which is a bulk modulus of 119 GPa. Each 1% of volume changes a by 0.29% and c by 0.41%.", "The integral of the spin density's size, which is 1.56 μB per atom, changes by −1.86% when squeezed and by +1.82% when stretched, so d ln m/d ln V is 0.92.", "The remaining notes are on the crystal's structure and ground state.", "The crystal's relaxation began in space group Cmcm with 8 atoms in the primitive cell, and ended within 0.03 Å of the higher symmetry of space group I4/mmm."]}, "run_times": {"this_property": ["r²SCAN relaxation in a fixed cell, 7 runs (16 atoms, 400 k-points, spin-polarised, 1 step): 7 to 12 s each on 16 vCPUs (AMD EPYC), summing to 74 s."]}}